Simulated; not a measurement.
{"formula": "Na3SbS4", "space_group": "P-42_1c", "property": "the optical frequencies, with the atoms that move in each", "method": {"name": "lattice dynamics at Γ, starting from the crystal as relaxed in r²SCAN-L", "program": "VASP 6.6.1", "run_in": "r²SCAN-L", "as_run": ["VASP calculated the vibrations at Γ from displacements in r²SCAN-L, for the relaxed crystal."], "in_general": "The harmonic frequencies at the zone centre of the primitive cell are calculated in the ground state's own method and magnetic order, for a metal or an insulator. They leave out the longitudinal shift, anharmonicity and the rest of the zone, so they can't show that a crystal is stable. Against 15 or more crystals' measurements, r²SCAN's and HSE06's highest frequency was typically 2 or 3% off, more if soft. Our DFT code gives the force constants, or VASP the forces on displaced atoms, from which our own scripts take them. The scripts impose the crystal's symmetry and the acoustic sum rule, and find the modes."}, "notes": ["VASP calculated the vibrations at Γ from displacements in r²SCAN-L, for the relaxed crystal."], "structure": {"cell": {"a": 7.084, "c": 7.291}, "sites": [["Na", "2a", 0, 0, 0], ["Na", "4d", 0, 0.5, 0.0717], ["Sb", "2b", 0, 0, 0.5], ["S", "8e", 0.1718, 0.2121, 0.3178]], "relaxed_in": "r²SCAN-L", "starting_structure": "a measured one from the Crystallography Open Database"}, "values": {"lowest_optical_vibration_at_Γ_in_cm⁻¹": 23, "highest_vibration_at_Γ_without_the_longitudinal_shift_in_cm⁻¹": 384}, "notes_on_the_results": {"notes": ["Optical vibrations at Γ in cm⁻¹, each with the element that has the largest share of its kinetic energy: 23 (×2, 60% Na), 58 (×2, 84% Na), 70 (85% Na), 77 (×2, 50% Sb), 77 (57% Sb), 77 (84% Na), 97 (×2, 61% S), 116 (×2, 80% S), 118 (86% S), 123 (57% S), 131 (×2, 82% Na), 134 (84% Na), 138 (88% Na), 143 (65% Na), 144 (×2, 89% Na), 146 (55% S), 152 (98% S), 157 (×2, 45% Na), 160 (77% S), 173 (92% S), 177 (×2, 86% Na), 179 (88% S), 188 (70% S), 193 (94% S), 194 (×2, 56% S), 208 (×2, 70% S), 353 (100% S), 357 (100% S), 371 (78% S), 373 (×2, 78% S), 383 (73% S), 384 (×2, 72% S). In a polar crystal these are the transverse frequencies.", "Each element's frequency in cm⁻¹, if one of its atoms moved in every primitive cell, all in step, with the other atoms held, as a root mean square over sites and directions: Na 131, Sb 205 and S 230. The root mean square of all the frequencies at Γ, with the three acoustic ones as zero, is 195 cm⁻¹."]}, "run_times": {"this_calculation": ["VASP, r²SCAN-L forces in one displaced cell for Γ phonons, 18 runs (16 atoms, 48 k-points): 4.4 to 8.3 min each on 16 vCPUs (AMD EPYC), summing to 1.8 h."]}}